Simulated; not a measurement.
{"material": "amorphous SiO₂/largely crystalline HfO₂ with an oxide layer of 75% Al and 25% Li", "family": "dipole layers between amorphous silica and largely crystalline hafnia", "design": {"dopant": "Al", "codopant": "Li", "share": 25}, "added_cations_1e14_per_cm2": {"Al": 5.44, "Li": 1.81}, "method": "Learned potentials made this structure. NEP89 quenched the two films, and PET-MAD relaxed them, and then, with every mass set to 25 u, melted the middle of the stack at 5000 K, held it at 3200 K for 4.5 ps, cooled it to 1400 K in 9 ps and then to 100 K, and relaxed it. r²SCAN at 500 eV (PAW, Γ point, dipole correction) then relaxed it for up to 12 steps, towards 0.12 eV/Å. Atoms tagged 0 stayed where the potentials put them, and those tagged 2 moved as one body. The undoped stacks' and crystalline oxides' values were calculated beforehand in the DFT code, with the same PAW files. A threshold shift is the vacuum step of a blank, which is the same stack with a layer of HfO₂, less this stack's.", "check_against_measurements": "This method missed its check: for six elements, differences between mean shifts were 0.32 V off, where 0.25 was allowed and predicting no change gives 0.44. That supports a large change's direction, and not its size. The other quantities are unchecked. Measured with Al alone, in other stacks: +40 mV for each 10¹⁴/cm² (Suarez-Segovia et al., IEEE Electron Device Letters), and +0.12 V for 0.56 nm of its oxide (Zheng et al., IEEE Transactions on Electron Devices, 2022). No measured shift was compared for Li.", "limits": "There is no silicon channel, gate metal or fixed charge, and the layer was put at the interface by hand. The potentials have no explicit long-range electrostatics. PET-MAD's energies favour large dipoles more than r²SCAN's do, so it probably exaggerates differences between layers. The slab's free faces can set its gap. The melt's height is fixed by an assumed volume for each oxide, which the added thickness mostly repeats.", "note": "This is one small glass. Its step scatters from glass to glass by 0.6 to 1.2 V, depending on the layer, so only the mean of many is a prediction. A state's shares are as the DFT code divides it among the atoms, and another division would give other shares.", "zero_of_the_shifts": "The blank only adds HfO₂ to HfO₂, which should shift nothing, yet its vacuum step lies 0.26 ± 0.05 V from that of the stack with no layer, for an unknown cause. So the zero of these shifts is unsure by about that much, and those from the blank were mostly more negative than the measured ones.", "threshold_shift_of_all_cells_V": {"mean": -0.305, "standard_error": 0.081, "cells": 128, "mean_from_the_stack_with_no_layer": -0.041}, "r2SCAN": {"vacuum_step_hafnia_less_silica_eV": -2.155, "slab_gap_eV": 3.626, "highest_filled_state_shares": {"O": 0.95, "Si": 0.01, "Hf": 0.03, "Al": 0.0, "Li": 0.0}, "lowest_empty_state_shares": {"O": 0.4, "Si": 0.0, "Hf": 0.6, "Al": 0.0, "Li": 0.0}, "threshold_shift_V": 0.694, "largest_force_left_eV_per_angstrom": 0.069, "dopants": {"Al": {"effective_coordination_number": 4.07, "oxygen_bond_angstrom": 1.774, "share_of_its_oxygens_on_Si": 0.52, "share_of_its_oxygens_on_Hf": 0.62}, "Li": {"effective_coordination_number": 2.99, "oxygen_bond_angstrom": 1.965, "share_of_its_oxygens_on_Si": 0.5, "share_of_its_oxygens_on_Hf": 0.5}}, "Si_O_Si_bridges": 40, "oxygens_on_one_Si": 16, "O_O_bonds": 0}, "structure_from_the_learned_potentials": {"cell_angstrom": [10.5, 10.5, 28.0], "elements": "O Si O O O O O O O O O O O Si Si Si O O Si Si O O O O Si Si O Si Si O Si O Si O O O O Si O Si Si O O O Si O O O O O Si O O O O O O O Si O Si O Si O O Si Si Si Si O O O Hf O O Hf Hf O O O O O O O O O O O O Hf O O O Hf O Hf O O O O O O Hf O Hf O O Hf Hf Hf O O Hf O O O Hf Hf O O O O Hf O Hf Hf O Hf O Hf O Hf O O Hf Hf O O O Hf O O O Hf O O O O O O Al Al Al Al O O Li Li O Al Al O", "tags": "011001110001000011001101111100011001001110000010100101100001111000110011111211222221112122211112112122211122112122221122112121221122211222111212111111111111111111", "positions_angstrom": [[9.02, 7.674, 5.974], [9.59, 8.163, 11.189], [2.996, 7.557, 10.839], [6.569, 7.898, 8.583], [5.704, 0.952, 7.625], [3.403, 8.397, 13.507], [0.349, 7.565, 10.335], [2.579, 1.705, 9.739], [7.184, 9.766, 6.036], [5.627, 4.313, 5.407], [6.888, 3.154, 7.292], [1.167, 3.272, 11.494], [9.786, 10.264, 5.933], [10.114, 6.482, 6.312], [3.222, 9.884, 6.254], [6.782, 3.162, 5.664], [9.811, 9.785, 11.036], [5.156, 4.097, 11.975], [4.653, 4.762, 6.673], [9.652, 3.538, 5.948], [5.564, 6.02, 10.204], [9.285, 7.669, 12.693], [3.261, 10.345, 7.806], [5.828, 2.778, 9.619], [3.164, 3.141, 16.089], [1.813, 6.958, 9.891], [1.118, 8.988, 12.579], [9.429, 8.07, 14.243], [9.175, 4.836, 8.57], [6.327, 1.685, 5.173], [5.993, 0.391, 6.101], [6.938, 10.086, 9.978], [0.888, 9.974, 11.364], [0.166, 2.249, 5.807], [3.303, 5.57, 6.249], [9.217, 9.612, 14.659], [5.41, 5.811, 7.639], [2.508, 6.942, 6.666], [4.98, 9.109, 11.512], [5.756, 5.639, 11.756], [7.672, 8.854, 9.23], [2.224, 7.022, 8.258], [3.272, 8.268, 6.173], [9.987, 6.098, 7.904], [8.67, 9.215, 6.464], [1.891, 0.118, 5.632], [8.275, 7.845, 10.343], [4.352, 3.371, 7.51], [7.248, 5.675, 12.258], [10.084, 5.055, 5.501], [0.534, 0.724, 6.336], [9.772, 4.335, 9.957], [1.067, 7.062, 5.954], [1.14, 0.965, 11.897], [9.724, 1.297, 16.661], [8.748, 9.251, 8.086], [8.274, 3.358, 5.092], [9.363, 3.619, 7.531], [5.638, 2.512, 8.098], [3.409, 2.168, 12.287], [6.244, 10.112, 11.452], [3.476, 3.863, 14.665], [0.338, 4.602, 11.136], [4.597, 10.316, 5.533], [0.81, 0.624, 7.965], [6.348, 6.304, 8.839], [2.202, 2.06, 11.289], [3.99, 7.94, 12.072], [2.168, 0.381, 8.855], [7.698, 5.417, 8.834], [1.806, 9.807, 10.021], [1.565, 5.458, 10.477], [10.257, 7.144, 16.905], [0.418, 7.539, 14.783], [2.516, 4.168, 17.138], [2.263, 0.824, 22.475], [9.036, 3.054, 15.815], [1.607, 0.222, 18.359], [4.012, 7.223, 22.907], [4.012, 10.03, 22.848], [7.511, 10.032, 22.855], [7.514, 1.974, 22.906], [4.012, 4.781, 22.853], [10.029, 9.048, 17.164], [7.324, 3.774, 19.207], [4.475, 3.576, 19.208], [9.252, 4.828, 20.899], [4.409, 9.469, 16.94], [9.261, 7.549, 21.092], [9.262, 0.827, 22.478], [5.761, 10.076, 20.894], [7.735, 4.326, 14.705], [0.138, 6.293, 18.815], [5.698, 9.579, 18.39], [5.747, 7.315, 18.316], [2.263, 6.075, 22.48], [0.464, 3.743, 19.286], [7.309, 2.763, 16.735], [9.251, 10.076, 20.893], [1.828, 6.914, 17.138], [7.51, 4.783, 22.861], [5.761, 4.827, 20.898], [5.764, 0.826, 22.479], [5.986, 4.982, 16.914], [5.514, 5.31, 18.888], [3.667, 6.098, 18.855], [4.012, 1.971, 22.905], [0.513, 3.412, 21.38], [1.859, 5.175, 18.652], [6.817, 6.883, 16.451], [2.26, 4.823, 20.897], [6.976, 0.515, 15.261], [4.014, 8.661, 21.377], [2.263, 2.297, 21.088], [5.762, 7.548, 21.094], [2.26, 10.072, 20.892], [3.72, 7.594, 17.346], [5.85, 2.269, 18.277], [0.51, 10.031, 22.845], [0.513, 7.223, 22.905], [7.102, 8.814, 17.015], [7.032, 0.584, 18.211], [0.513, 8.66, 21.375], [2.137, 1.902, 15.936], [7.512, 3.417, 21.382], [7.358, 1.252, 13.504], [7.514, 7.225, 22.908], [4.013, 3.412, 21.379], [3.824, 8.863, 19.28], [8.337, 10.269, 16.433], [0.514, 1.972, 22.904], [9.261, 6.077, 22.483], [5.765, 2.299, 21.093], [4.906, 7.191, 15.801], [9.22, 4.767, 18.741], [5.763, 6.076, 22.483], [9.262, 2.3, 21.091], [0.511, 4.781, 22.851], [8.318, 6.37, 17.841], [1.067, 0.349, 16.554], [2.034, 9.542, 15.496], [2.262, 7.546, 21.09], [4.492, 0.857, 18.868], [7.512, 8.666, 21.379], [9.923, 4.498, 16.834], [4.726, 2.7, 16.586], [7.313, 9.919, 12.641], [7.72, 2.947, 12.082], [9.168, 2.095, 14.051], [4.8, 6.626, 12.562], [8.252, 4.446, 12.933], [3.011, 10.478, 19.232], [1.772, 8.566, 14.115], [6.164, 3.593, 15.622], [8.543, 7.16, 15.303], [5.795, 2.625, 14.122], [10.406, 2.262, 12.686], [4.507, 9.052, 15.019], [9.95, 4.793, 12.482], [4.319, 3.186, 13.322], [6.197, 2.78, 11.241], [5.848, 1.161, 11.825]]}, "structure_after_r2SCAN": {"cell_angstrom": [10.5, 10.5, 28.0], "elements": "O Si O O O O O O O O O O O Si Si Si O O Si Si O O O O Si Si O Si Si O Si O Si O O O O Si O Si Si O O O Si O O O O O Si O O O O O O O Si O Si O Si O O Si Si Si Si O O O Hf O O Hf Hf O O O O O O O O O O O O Hf O O O Hf O Hf O O O O O O Hf O Hf O O Hf Hf Hf O O Hf O O O Hf Hf O O O O Hf O Hf Hf O Hf O Hf O Hf O O Hf Hf O O O Hf O O O Hf O O O O O O Al Al Al Al O O Li Li O Al Al O", "tags": "011001110001000011001101111100011001001110000010100101100001111000110011111211222221112122211112112122211122112122221122112121221122211222111212111111111111111111", "positions_angstrom": [[9.02, 7.674, 5.974], [9.71, 8.15, 11.174], [3.128, 7.541, 10.819], [6.569, 7.898, 8.583], [5.704, 0.952, 7.625], [3.76, 8.447, 13.442], [0.459, 7.58, 10.305], [2.696, 1.667, 9.721], [7.184, 9.766, 6.036], [5.627, 4.313, 5.407], [6.888, 3.154, 7.292], [1.233, 3.193, 11.303], [9.786, 10.264, 5.933], [10.114, 6.482, 6.312], [3.222, 9.884, 6.254], [6.782, 3.162, 5.664], [9.976, 9.766, 11.185], [5.423, 4.01, 12.007], [4.653, 4.762, 6.673], [9.652, 3.538, 5.948], [5.639, 5.972, 10.228], [9.564, 7.528, 12.656], [3.261, 10.345, 7.806], [5.866, 2.748, 9.625], [3.704, 2.945, 16.15], [1.914, 6.961, 9.89], [1.403, 8.973, 12.647], [9.88, 7.899, 14.187], [9.175, 4.836, 8.57], [6.327, 1.685, 5.173], [5.993, 0.391, 6.101], [7.08, 10.125, 9.96], [1.07, 9.946, 11.448], [0.166, 2.249, 5.807], [3.303, 5.57, 6.249], [9.651, 9.435, 14.601], [5.41, 5.811, 7.639], [2.508, 6.942, 6.666], [5.208, 8.998, 11.374], [5.925, 5.568, 11.761], [7.705, 8.833, 9.228], [2.224, 7.022, 8.258], [3.272, 8.268, 6.173], [9.987, 6.098, 7.904], [8.67, 9.215, 6.464], [1.891, 0.118, 5.632], [8.365, 7.874, 10.355], [4.352, 3.371, 7.51], [7.427, 5.634, 12.245], [10.084, 5.055, 5.501], [0.534, 0.724, 6.336], [9.814, 4.399, 9.961], [1.067, 7.062, 5.954], [1.365, 0.938, 11.956], [10.285, 1.194, 16.502], [8.748, 9.251, 8.086], [8.274, 3.358, 5.092], [9.363, 3.619, 7.531], [5.638, 2.512, 8.098], [3.554, 2.256, 12.269], [6.406, 10.072, 11.438], [3.878, 3.733, 14.745], [0.46, 4.583, 11.082], [4.597, 10.316, 5.533], [0.81, 0.624, 7.965], [6.348, 6.304, 8.839], [2.359, 2.052, 11.271], [4.204, 7.881, 11.997], [2.168, 0.381, 8.855], [7.698, 5.417, 8.834], [1.862, 9.798, 10.025], [1.681, 5.459, 10.473], [10.793, 7.015, 16.856], [0.882, 7.382, 14.705], [3.051, 3.932, 17.223], [2.944, 0.741, 22.45], [9.525, 2.942, 15.694], [2.154, 0.002, 18.407], [4.693, 7.14, 22.882], [4.693, 9.947, 22.822], [8.192, 9.948, 22.83], [8.195, 1.89, 22.881], [4.694, 4.697, 22.828], [10.556, 8.93, 17.111], [7.98, 3.64, 19.188], [5.126, 3.493, 19.212], [9.933, 4.744, 20.874], [4.978, 9.363, 16.867], [9.942, 7.465, 21.066], [9.942, 0.743, 22.452], [6.442, 9.992, 20.869], [8.102, 4.23, 14.664], [0.701, 6.176, 18.758], [6.283, 9.449, 18.288], [6.337, 7.228, 18.264], [2.944, 5.992, 22.455], [1.095, 3.648, 19.27], [7.854, 2.641, 16.678], [9.932, 9.992, 20.868], [2.378, 6.73, 17.08], [8.191, 4.699, 22.836], [6.442, 4.743, 20.873], [6.444, 0.742, 22.454], [6.519, 4.849, 16.916], [6.136, 5.238, 18.867], [4.278, 5.998, 18.766], [4.693, 1.888, 22.88], [1.194, 3.328, 21.354], [2.462, 5.087, 18.63], [7.364, 6.744, 16.407], [2.941, 4.739, 20.872], [7.426, 0.411, 15.234], [4.695, 8.577, 21.351], [2.944, 2.213, 21.063], [6.444, 7.464, 21.069], [2.941, 9.988, 20.867], [4.252, 7.492, 17.267], [6.468, 2.156, 18.276], [1.191, 9.947, 22.82], [1.194, 7.14, 22.88], [7.669, 8.683, 16.903], [7.635, 0.453, 18.149], [1.194, 8.576, 21.35], [2.779, 1.635, 16.009], [8.193, 3.333, 21.357], [7.632, 1.17, 13.471], [8.195, 7.141, 22.883], [4.694, 3.328, 21.354], [4.451, 8.756, 19.245], [8.851, 10.182, 16.343], [1.195, 1.888, 22.879], [9.942, 5.994, 22.458], [6.446, 2.215, 21.068], [5.447, 7.055, 15.751], [9.838, 4.623, 18.682], [6.444, 5.993, 22.458], [9.944, 2.216, 21.066], [1.192, 4.698, 22.825], [8.872, 6.222, 17.807], [1.591, 0.167, 16.609], [2.531, 9.289, 15.605], [2.943, 7.462, 21.065], [5.098, 0.747, 18.846], [8.193, 8.582, 21.354], [10.451, 4.343, 16.756], [5.283, 2.578, 16.61], [7.466, 9.827, 12.624], [7.962, 2.883, 12.004], [9.469, 1.969, 13.938], [4.925, 6.532, 12.543], [8.462, 4.396, 12.879], [3.628, 10.365, 19.197], [2.169, 8.504, 14.119], [6.64, 3.473, 15.614], [9.063, 6.96, 15.266], [6.137, 2.533, 14.117], [10.444, 2.204, 12.407], [4.981, 8.938, 14.933], [10.158, 4.73, 12.482], [4.62, 3.079, 13.342], [6.414, 2.703, 11.198], [6.011, 1.114, 11.846]]}, "run_times": ["melt and quench of 2 cells with the learned potential PET-MAD, 64 runs (162 atoms): 2,732 to 5,122 s each on 4 vCPUs (AMD EPYC, Intel Xeon).", "r²SCAN relaxation, 128 runs (162 atoms): 128 to 1,038 s each on 16 vCPUs (AMD EPYC, Intel Xeon).", "HSE06 single point, 4 runs (162 atoms): 562 to 957 s each on 16 vCPUs (AMD EPYC, Intel Xeon)."]}